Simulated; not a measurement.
{"formula": "Cs2YZn3F12", "space_group": "R-3m", "property": "magnetic ground state among collinear orders", "method": {"name": "r²SCAN", "program": "dft", "known_error": "On oxides and halides that come out as metals without a U in our tests, it told rightly whether a magnet has a net moment or is an antiferromagnet in 25 of 44, and gave moments to 32 of 38 that have no magnetic order. Its competing phases and elements may have used any of our builds. Put on one zero, their energies agreed within 0.13 meV per atom in nine of ten, but about one magnetic run in fifty ended in another state."}, "caution": "Some of these results are doubtful; see the notes after them.", "structure": {"cell": {"a": 7.365, "c": 19}, "sites": [["Cs", "6c", 0, 0, 0.3872], ["Y", "3a", 0, 0, 0], ["Zn", "9d", 0.5, 0, 0.5], ["F", "18h", 0.1285, 0.8715, 0.1759], ["F", "18h", 0.1453, 0.8547, 0.9401]], "relaxed_in": "r²SCAN", "starting_structure": "a calculated one from the Alexandria database"}, "values": {"magnetic_order": "none", "kind_of_order_is_decided_in_this_method": true, "net_moment_μB_per_formula_unit": 0.0}, "ground_state": {"method": "r²SCAN", "program": "dft", "energy_above_hull_meV_per_atom": 20}, "notes_on_the_results": {"notes": ["Weak moments appear on a coarse mesh of k-points, but the finest leaves only a net 0.22 μB in its cell of 18 atoms, which counts as a trace.", "The ground state's Fermi level lies about 0.5 eV below a gap of about 5.6 eV, with 1 hole between them for every 18 atoms.", "By the formula's charges, its anions' p bands have holes, which r²SCAN tends to spread too far. A real crystal would probably trap those, on single anions or between two, and so have a gap."]}}